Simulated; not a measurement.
{"formula": "Rb6MgS4", "space_group": "P6_3mc", "property": "lattice thermal conductivity", "of": {"temperature_K": 600}, "method": {"name": "the phonons' Boltzmann equation with three-phonon, four-phonon and isotope scattering, and wave-like tunnelling between branches, on forces from r²SCAN+rVV10", "program": "The DFT code, phono3py 4.13 and FourPhonon 1.3, with our own scripts for the force constants", "known_error": "In our tests near 300 K, some in PBEsol, crystals that were too anharmonic for this method or had imaginary modes came out at 0.3 to 4 times the measured value."}, "notes": ["The crystal is taken as perfectly ordered, and any mixing of its elements on one kind of site, as in a solid solution, would usually lower the conductivity, and greatly if their masses differ widely.", "An element's sites are numbered in the order in which the structure lists them.", "Wavevectors q are in the reciprocal axes of the conventional cell.", "The remaining notes are on the crystal's structure and ground state.", "The gap in r²SCAN+rVV10 is typically 20 to 30% too narrow, by our tests."], "caution": "Some of these results are doubtful; see the notes after them.", "structure": {"cell": {"a": 10.242, "c": 7.921}, "sites": [["Rb", "6c", 0.1465, 0.8535, 0], ["Rb", "6c", 0.4709, 0.5291, 0.3157], ["Mg", "2b", "1/3", "2/3", 0.7029], ["S", "2b", "1/3", "2/3", 0.0181], ["S", "6c", 0.1989, 0.8011, 0.6056]], "relaxed_in": "r²SCAN+rVV10", "starting_structure": "a calculated one from the Alexandria database"}, "values": {"conductivity_W_per_m_K": null}, "ground_state": {"method": "r²SCAN+rVV10", "program": "dft", "energy_above_hull_meV_per_atom": 0, "magnetic_order": "none"}, "notes_on_the_results": {"notes": ["The conductivity isn't settled, since in displacements as large as thermal motion's at 600 K the cubic forces are 35.7% of the harmonic ones, and we trust force constants of the lattice at rest only up to 30%. The fitted force constants give no imaginary phonon.", "Its phonons' widths are on average 8.8% of their frequencies, where we trust this perturbation theory only up to 8%. The solution itself came to 0.53 W/(m K), as a mean over directions. That and the figures below may be far off, and count as no values. In our tests, crystals that were too anharmonic mostly came out at 0.4 to 0.9 times their measured conductivities, but CuI at 4 times. The force constants were fitted to the forces in 64 randomly displaced supercells, with Born charges found by perturbation theory with r²SCAN.", "By direction, the solution came to 0.53 W/(m K) in the plane of a and b, and 0.53 along c.", "The heat capacity is 1.25 MJ/(m³ K). In displacements as large as classical thermal motion's, the cubic forces are 36% of the harmonic ones. The strongest bonds set that figure, which says little of a loosely held atom. Over all the modes, most of which carry little heat, the phonons' widths are on average 8.8% of their frequencies. Four-phonon collisions make 15% of the scattering of those that carry the heat.", "Half of the heat is carried by phonons below 23 cm⁻¹, and nine tenths below 48, in a spectrum that reaches 329 and whose widest gap runs from 210 to 254. Half is carried by free paths of over 19 nm, in modes that hold 0.43% of the heat capacity. Half is carried by phonons that are faster than 1.7 km/s, and half by those that live longer than 8.1 ps. These medians follow whichever modes still carry the heat, so more scattering can raise them.", "By frequency, 41% of the heat is carried below 20 cm⁻¹, and from there, in steps of 10 cm⁻¹, the shares are 26, 17, 7, 3 and 1%, with 5% above 70. By branch, counted from the lowest at each wavevector, the first 6 carry 27, 26, 29, 3, 3 and 1%, and the other 60 together 11%.", "These are the 8 modes with the largest shares of the heat on this mesh of 343 wavevectors, each with its number of equivalent wavevectors, its frequency, speed and lifetime, and their joint share: branch 3 at q = (1/7, 0, 0), ×6, 19 cm⁻¹, 3.5 km/s, 16 ps, 8.9%; branch 1 at q = (1/7, 0, 1/7), ×12, 14 cm⁻¹, 1.7 km/s, 25 ps, 6.3%; branch 3 at q = (1/7, 0, 1/7), ×12, 27 cm⁻¹, 3.0 km/s, 7.7 ps, 6.3%; branch 2 at q = (1/7, 0, 0), ×6, 11 cm⁻¹, 1.9 km/s, 30 ps, 5.1%; branch 3 at q = (0, 0, 1/7), ×2, 19 cm⁻¹, 3.1 km/s, 23 ps, 4.4%; branch 2 at q = (1/7, 0, 1/7), ×12, 15 cm⁻¹, 1.8 km/s, 14 ps, 4.1%; branch 1 at q = (1/7, 0, 0), ×6, 10 cm⁻¹, 1.9 km/s, 23 ps, 3.7%; branch 3 at q = (1/7, 1/7, 0), ×6, 32 cm⁻¹, 2.9 km/s, 8.5 ps, 2.7%. The modes nearest Γ also stand for the longer waves that the mesh misses, so their shares, and those of the lowest frequencies, depend on the mesh. The four-phonon rates are sampled at random, so the lifetime and share of a mode that is scattered mostly that way can be far off.", "It would be 14% higher without four-phonon scattering, the same with one isotope of each element, and the same by relaxation times. Tunnelling between modes gives 31% of it, or 0.16 W/(m K), which is left out of the shares of the heat above. Our own correction for the longest sound waves, which phono3py's mesh samples poorly, gives 12% of the conductivity. In grains of 100 nm, whose walls scatter every phonon, it is 0.45 W/(m K), or 85% as much. That includes 0.16 W/(m K) of tunnelling, which was calculated again with the walls' scattering added to the modes' widths. Of the heat in those grains, tunnelling aside, half is carried below 27 cm⁻¹ and nine tenths below 53, and the lowest three branches carry 78%. Tunnelling isn't calculated again for the mean values without four-phonon scattering and with one isotope of each element, but is held at 0.16 W/(m K).", "By the fitted force constants, the lowest optical mode at Γ is 46 cm⁻¹, moving the atoms mostly perpendicular to c, with 91% of its kinetic energy on Rb (66% on Rb1 and 25% on Rb2); and the lowest mode of the waves that double the cell, at M, is 28 cm⁻¹, moving the atoms mostly perpendicular to c, with 78% of its kinetic energy on Rb (40% on Rb1 and 38% on Rb2) and 18% on S (12% on S2). Under 40 cm⁻¹ the fit can be off by tens of cm⁻¹, and can hide a weak instability. A mode can be low because its atoms are heavy, so these shares needn't show which atom is held most loosely.", "At 600 K its phonons are strongly damped. Heat then also shifts their frequencies, which is left out, and can change the value by a third or more.", "A separate calculation of its harmonic spectrum, by frozen waves, found no imaginary mode at its own wavevectors."]}, "run_times": {"this_property": ["Drawing of randomly displaced supercells: 2 s on 4 vCPUs (Intel Xeon).", "r²SCAN+rVV10 single point, 68 runs: from 7 s (88 atoms, 2 k-points) to 62 s (110 atoms, 2×2×2 k-mesh) on 16 vCPUs, summing to 33 min.", "r²SCAN DFPT permittivity and Born charges with their ground state (22 atoms, 36 k-points, further k-points of its own for the field's response): 46 s on 16 vCPUs (Intel Xeon).", "phono3py and FourPhonon, phonon Boltzmann transport with three-phonon scattering and randomly sampled four-phonon processes, after a fit of force constants to given forces (22 atoms, 343 three-phonon q-points): 2.6 min on 16 vCPUs (AMD EPYC).", "Together these used 9.6 vCPU-hours."]}}